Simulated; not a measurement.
{"formula": "Sr2BiCuO6", "space_group": "C2/m", "property": "effective masses", "method": {"name": "r²SCAN without spin–orbit coupling or phonons, as the bare bands' conductivity masses, averaged over each edge's carriers at 300 K", "program": "The DFT code and BoltzTraP2 26.3.1"}, "notes": ["A carrier's mass is the harmonic mean over directions.", "The distance to the next band is the least at one k-point, among the states within 0.1 eV of the edge.", "Coordinates of k are in the reciprocal axes of the conventional cell.", "The remaining notes are on the crystal's structure and ground state.", "In our tests on oxides and fluorides of Cu or Ag that is beyond divalent, the gap in r²SCAN was typically 45 to 65% narrower than HSE06's, which may itself be too wide."], "caution": "Some of these results are doubtful; see the notes after them.", "structure": {"cell": {"a": 11.239, "b": 5.442, "c": 5.128, "beta": 115.25}, "sites": [["Sr", "4i", 0.2577, 0, 0.7921], ["Bi", "2a", 0, 0, 0], ["Cu", "2d", 0, 0.5, 0.5], ["O", "4i", 0.1963, 0, 0.2717], ["O", "8j", 0.0665, 0.2679, 0.7847]], "relaxed_in": "r²SCAN", "starting_structure": "a calculated one from the Alexandria database"}, "values": {"electron_mass_mₑ": 4.3, "electron_masses_by_direction_mₑ": {"along b": 2.3, "at 3° from c": 5.6, "at 3° from the normal to the bc plane": 12}, "electron_density_of_states_mass_mₑ": 7.3, "effective_density_of_conduction_states_at_300_K_per_cm3": 5e+20, "conduction_bottom_at": "near k = (0, 0.43, 0.5)", "distance_to_the_next_conduction_band_eV": 1.58, "hole_mass_mₑ": 1.7, "hole_masses_by_direction_mₑ": {"along b": 0.99, "at 7° from the normal to the ab plane": 1.9, "at 7° from a": 4.2}, "hole_density_of_states_mass_mₑ": 1.9, "effective_density_of_valence_states_at_300_K_per_cm3": 6.6e+19, "valence_top_at": "zone-boundary point k = (1, 0, 0)", "distance_to_the_next_valence_band_eV": 0.56}, "ground_state": {"method": "r²SCAN", "program": "dft", "energy_above_hull_meV_per_atom": 60, "magnetic_order": "none"}, "notes_on_the_results": {"notes": ["The gap of these bands, 0.97 eV, is well under HSE06's with spin–orbit coupling, 2.07, but HSE06 can overstate the gaps of such compounds, so either may be the nearer."], "on_the_method": {"known_error": "We have no test on bands as narrow as its electrons', whose masses depend strongly on the functional, and whose real carriers often hop as small polarons."}}, "run_times": {"this_property": ["r²SCAN single point with band energies, 5 runs (10 atoms, 180 k-points): from 9 s (bands at 114 k-points) to 12 s (bands at 320 k-points) on 16 vCPUs (AMD EPYC), summing to 52 s.", "r²SCAN single point with band energies (10 atoms, 180 k-points, bands at 1 k-point): 12 s on 4 vCPUs (AMD EPYC).", "BoltzTraP2, band interpolation and Boltzmann transport (10 atoms, 3 bands, 633 irreducible k-points): 8 s on 4 vCPUs (AMD EPYC).", "Together these used 15 vCPU-minutes."]}}